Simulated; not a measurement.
{"formula": "ScMg5Cu6", "space_group": "Cmmm", "property": "plasma frequency and Fermi velocity", "method": {"name": "r²SCAN", "program": "The DFT code and BoltzTraP2 26.3.1", "known_error": "In our tests on 28 metals, its plasma frequencies missed the measured ones by 13% in the median and were mostly too high, most of all in the magnets Fe and FeSn, at 1.7 and 2.6 times the measured."}, "notes": ["BoltzTraP2 interpolated the bands from 2220 irreducible k-points. The sums over the Fermi surface are at 300 K, without spin–orbit coupling. The plasma frequency is Drude's, unscreened. All electrons are taken to have one mean free path λ, which isn't calculated. Correlations that make electrons heavier are left out."], "values": {"plasma_frequency_eV": 5.3, "rms_fermi_velocity_1e5_m_per_s": 6.87, "resistivity_times_mean_free_path_1e-16_ohm_m2": 12.7, "lowest_plasma_frequency_eV": 4.6, "highest_plasma_frequency_eV": 5.76, "resistivity_times_mean_free_path_along_best_axis_1e-16_ohm_m2": 11.3, "resistivity_times_mean_free_path_along_worst_axis_1e-16_ohm_m2": 15.6}, "structure": {"cell": {"a": 4.456, "b": 13.293, "c": 6.3}, "sites": [["Sc", "2a", 0, 0, 0], ["Mg", "2d", 0, 0, 0.5], ["Mg", "4i", 0, 0.3302, 0], ["Mg", "4j", 0, 0.3368, 0.5], ["Cu", "4l", 0, 0.5, 0.2437], ["Cu", "8n", 0, 0.1666, 0.257]], "relaxed_in": "r²SCAN", "starting_structure": "a calculated one from the Alexandria database"}, "ground_state": {"method": "r²SCAN", "program": "dft", "energy_above_hull_meV_per_atom": 69, "magnetic_order": "none"}, "notes_on_the_results": {"notes": ["The plasma frequency is 5.76 eV along c, 5.47 along a and 4.60 along b, with a root mean square of 5.30. On their own k-mesh, these sums have 0.35 states per eV and atom at the Fermi level.", "The resistivity times λ is 11.3 × 10⁻¹⁶ Ω m² along c, 11.9 along a and 15.6 along b, with a harmonic mean of 12.7.", "The remaining notes are on the crystal's structure and ground state.", "The crystal's relaxation began in space group P2/m with 12 atoms in the primitive cell, and ended within 0.03 Å of the higher symmetry of space group Cmmm."]}, "run_times": {"this_property": ["r²SCAN single point with band energies, 9 runs (12 atoms, 270 k-points): from 11 s to 40 s (both of those: bands at 320 k-points) on 16 vCPUs, summing to 3.0 min.", "BoltzTraP2, band interpolation and Boltzmann transport, 4 runs (12 atoms, 7 bands): from 8 s (123 irreducible k-points) to 33 s (2,220 irreducible k-points) on 4 vCPUs (Intel Xeon), summing to 63 s.", "Together these used 52 vCPU-minutes."]}}